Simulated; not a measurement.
{"formula": "Cs2CeUSe6", "space_group": "Fm-3m", "property": "effective masses", "method": {"name": "r²SCAN+rVV10 without spin–orbit coupling or phonons, as the bare bands' conductivity masses, averaged over each edge's carriers at 300 K", "program": "The DFT code and BoltzTraP2 26.3.1"}, "notes": ["The distance to the next band is the least at one k-point, among the states within 0.1 eV of the edge.", "A density-of-states mass gives the effective density of states at 300 K, and can lie under the conductivity mass where a band isn't parabolic.", "Spin–orbit coupling splits a degenerate valence top, and in our tests on nine cubic crystals made the holes' density-of-states mass 1.8 times lighter.", "Values are capped at 50 mₑ. A heavier mass is only rough, and the interpolation's noise can make it far too light.", "In reality an actinide's 5f bands are much changed by spin–orbit coupling and by correlation, which are left out, so the figures for any edge that is made of them are only a rough guide.", "The remaining notes are on the crystal's structure and ground state.", "r²SCAN leaves the 4f electron of trivalent Ce at the Fermi level, which can make an insulator a metal. A partly filled 4f shell has several states in r²SCAN, and a calculation can end in one that is up to 0.1 eV per atom above the lowest.", "The ground state's two gaps alone don't show whether spin–orbit coupling has inverted the bands.", "With spin–orbit coupling a gap in r²SCAN+rVV10 is usually too narrow, unless the bands are inverted, so it needn't be nearer the real one than the gap without."], "caution": "Some of these results are doubtful; see the notes after them.", "values": {"electron_mass_mₑ": "over 50", "electron_density_of_states_mass_mₑ": 35, "effective_density_of_conduction_states_at_300_K_per_cm3": 5.2e+21, "conduction_bottom_at": "Γ", "distance_to_the_next_conduction_band_eV": 0.04, "hole_mass_mₑ": 0.46, "hole_density_of_states_mass_mₑ": 2.3, "effective_density_of_valence_states_at_300_K_per_cm3": 8.9e+19, "valence_top_at": "Γ", "distance_to_the_next_valence_band_eV": 0.0}, "structure": {"cell": {"a": 10.968}, "sites": [["Cs", "8c", 0.25, 0.25, 0.25], ["Ce", "4a", 0, 0, 0], ["U", "4b", 0.5, 0.5, 0.5], ["Se", "24e", 0.2568, 0, 0]], "relaxed_in": "r²SCAN+rVV10", "starting_structure": "a calculated one from the Alexandria database"}, "ground_state": {"method": "r²SCAN+rVV10", "program": "dft", "energy_above_hull_meV_per_atom": 66, "magnetic_order": "none"}, "notes_on_the_results": {"notes": ["Electrons, whose edge lies at Γ: 65 mₑ in all directions. Their density-of-states mass, with all bands and valleys, is 35.1 mₑ. At the edge's own wavevector, the next band lies 0.05 eV higher. Among the states within 0.1 eV of the edge, that vertical distance falls to about 0.04 eV.", "Three bands meet at the valence top, to within 5 meV.", "Spin–orbit coupling may invert these bands, which would make these masses false.", "The conduction band may be cerium's 4f, which r²SCAN misplaces.", "The remaining notes are on the crystal's structure and ground state.", "In r²SCAN+rVV10, a gap as narrow as this crystal's is often half the real one, or less.", "Its Ce comes out tetravalent, with no moment, which is doubtful in a compound without N, O, F or Cl: in our tests Ce was trivalent in all 30 such compounds that had a gap and a measured structure, though most of their formulas ask for that. So the real crystal, if it exists, may have moments on Ce, and then a narrower gap or none, whatever the method's usual error."], "on_the_method": {"known_error": "We have no test on bands as narrow as its electrons', whose masses depend strongly on the functional, and whose real carriers often hop as small polarons."}}, "run_times": {"this_property": ["r²SCAN+rVV10 single point with band energies, 2 runs (10 atoms, 4×4×4 k-mesh): 18 s (bands at 2 k-points) and 29 s (bands at 16 k-points) on 4 vCPUs (Intel Xeon).", "r²SCAN+rVV10 single point with band energies, 5 runs (10 atoms, 4×4×4 k-mesh): from 8 s (bands at 180 k-points) to 53 s (bands at 320 k-points) on 16 vCPUs, summing to 2.3 min.", "BoltzTraP2, band interpolation and Boltzmann transport (10 atoms, 14 bands, 426 irreducible k-points): 13 s on 4 vCPUs (AMD EPYC).", "Together these used 41 vCPU-minutes."]}}